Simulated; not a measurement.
{"material": "amorphous Sc₀.₆Ga₀.₄O₁.₅ on 4H-SiC", "family": "amorphous insulators on GaN and silicon carbide", "design": {"channel": "4H-SiC", "host": "Sc", "guest": "Ga", "share": 0.4, "nitrogen": 0}, "what": "one cell of amorphous Sc₀.₆Ga₀.₄O₁.₅", "formula": "Ga18Sc28O69", "method": "Quenched from the melt with the learned potential PET-MAD, which also gave the vibrations, and relaxed with its cell in r²SCAN (our DFT code). The gap with vibrations is from one snapshot, so its difference from the gap at rest is noisy. A gap is at Γ. It passes over one filled level for every 20 anions, and up to as many empty ones that are spread over fewer than ten atoms. The optical permittivity is from r²SCAN in VASP.", "check_against_measurements": {"summary": "Barriers for holes were compared with 18 photoemission values from three groups, mostly of simple oxides on GaN. A change of insulator within one group's values was 0.63 eV off, against 1.03 eV for predicting no change, but among the metal oxides alone it was hardly better than predicting no change. Barriers for electrons failed the same check (1.6 eV off, no better than no change), and oxynitrides, the interface's own dipole and the other properties are unchecked.", "properties": {"barrier for holes": {"bar": "missed, with an error in a change of 0.63 eV, where 0.5 was allowed and predicting no change gives 1.03", "least_change_taken_as_resolved": "0.65 eV"}}, "failed": {"barrier for electrons": "an error in a change of 1.63 eV, against a bar of 0.50 and 1.60 for predicting no change"}}, "known_limit": "Against 12 measured cases on GaN and SiC, ten of this method's conduction edges were within about 0.8 eV, as often high as low. MgO's was about 3 eV too low, and that of an oxide of Al and Ti 1.5 eV too high. So a change in the barrier for electrons between insulators was no better than predicting none.", "caveats": ["By our own rule, a cell is partly crystallised if its cations' strongest Bragg peak is over half a perfect crystal's. Glassy ones have 0.15 to 0.4 of it, and some lie between.", "The hybrid's gaps of these glasses can miss those of real films by about 2 eV either way. Silica's is 9.9 eV against a measured 8.9 (Afanas'ev and Stesmans, 2000), and MgO's barriers on GaN are 2.3 eV for holes and 0.1 for electrons, against a measured 1.2 and 2.8 (Supardan and colleagues, 2019)."], "quench_ps": 14.1, "partly_crystallised": false, "density_g_cm3": 3.943, "optical_permittivity_zz": 3.637, "gap_ev": {"r2scan": 3.983, "hse06": 5.043, "dielectric_dependent_pbe0": 6.024, "dielectric_dependent_pbe0_with_vibrations": 5.488}, "cations": {"Ga": {"anions_around": 4.333, "median_bond_angstrom": 1.88}, "Sc": {"anions_around": 5.786, "median_bond_angstrom": 2.111}}, "largest_force_left_ev_angstrom": 0.021, "structure_from_learned_potential": {"lattice_angstrom": [[11.494, 0.0, 0.0], [0.0, 11.494, 0.0], [0.0, 0.0, 11.494]], "sites_fractional": [["O", 0.0077, 0.9213, 0.6813], ["O", 0.5863, 0.2331, 0.8662], ["O", 0.2151, 0.61, 0.3823], ["O", 0.848, 0.2981, 0.9623], ["Sc", 0.9522, 0.6174, 0.0504], ["Sc", 0.2425, 0.8898, 0.5809], ["Ga", 0.0517, 0.8435, 0.0422], ["Sc", 0.9886, 0.9128, 0.5015], ["O", 0.9691, 0.8376, 0.337], ["Sc", 0.9595, 0.7713, 0.7703], ["O", 0.7292, 0.507, 0.5611], ["Sc", 0.5773, 0.0982, 0.9787], ["Sc", 0.7284, 0.3212, 0.4929], ["O", 0.4708, 0.8518, 0.2828], ["Ga", 0.6054, 0.4778, 0.6723], ["Sc", 0.9979, 0.3338, 0.8788], ["Ga", 0.8259, 0.2281, 0.1038], ["O", 0.5005, 0.5768, 0.7519], ["O", 0.6959, 0.4938, 0.8105], ["Ga", 0.7477, 0.0366, 0.4284], ["O", 0.4619, 0.3195, 0.1349], ["Ga", 0.4464, 0.3289, 0.4779], ["O", 0.3833, 0.9557, 0.5086], ["Ga", 0.9004, 0.489, 0.3173], ["O", 0.1006, 0.7007, 0.1454], ["O", 0.3296, 0.4041, 0.3963], ["Ga", 0.4523, 0.084, 0.4463], ["Sc", 0.0673, 0.3514, 0.1374], ["O", 0.0875, 0.2397, 0.9995], ["O", 0.5047, 0.4722, 0.5362], ["O", 0.6525, 0.7548, 0.1585], ["O", 0.7079, 0.9878, 0.0123], ["O", 0.6724, 0.214, 0.1296], ["Ga", 0.8683, 0.5891, 0.5813], ["O", 0.5956, 0.5303, 0.235], ["O", 0.6851, 0.7261, 0.4334], ["O", 0.8117, 0.9234, 0.5242], ["O", 0.4587, 0.1935, 0.5655], ["O", 0.4736, 0.648, 0.3883], ["Sc", 0.3266, 0.2259, 0.193], ["Sc", 0.4807, 0.6877, 0.2118], ["Sc", 0.7485, 0.8124, 0.9906], ["O", 0.9978, 0.5986, 0.675], ["Sc", 0.9079, 0.9722, 0.2118], ["O", 0.6484, 0.3196, 0.6601], ["O", 0.546, 0.0163, 0.8131], ["O", 0.5534, 0.5511, 0.0205], ["O", 0.3952, 0.7692, 0.0841], ["Sc", 0.626, 0.5577, 0.4138], ["O", 0.5902, 0.0282, 0.3821], ["Sc", 0.3975, 0.4642, 0.0558], ["Ga", 0.2528, 0.8614, 0.8405], ["Sc", 0.478, 0.8136, 0.4666], ["O", 0.3355, 0.5738, 0.1762], ["O", 0.2374, 0.9865, 0.7429], ["O", 0.9036, 0.6136, 0.425], ["O", 0.8453, 0.8746, 0.859], ["O", 0.1058, 0.1993, 0.2748], ["Sc", 0.1279, 0.7496, 0.3212], ["Ga", 0.2293, 0.4812, 0.2858], ["O", 0.3055, 0.5598, 0.932], ["Sc", 0.8175, 0.7493, 0.307], ["O", 0.8169, 0.7194, 0.6644], ["Sc", 0.8943, 0.2064, 0.6541], ["O", 0.6228, 0.7657, 0.8737], ["O", 0.2155, 0.8554, 0.9954], ["O", 0.0202, 0.7247, 0.9294], ["O", 0.3483, 0.741, 0.5597], ["Sc", 0.6038, 0.1503, 0.703], ["O", 0.1102, 0.775, 0.5128], ["O", 0.2409, 0.3764, 0.1547], ["O", 0.5762, 0.8433, 0.622], ["Sc", 0.7329, 0.3268, 0.8334], ["Ga", 0.0999, 0.0903, 0.0518], ["O", 0.1332, 0.0065, 0.481], ["O", 0.24, 0.876, 0.2855], ["Ga", 0.0863, 0.0332, 0.7679], ["O", 0.3935, 0.7948, 0.8124], ["O", 0.0356, 0.1805, 0.7529], ["O", 0.0184, 0.4633, 0.0065], ["O", 0.8427, 0.5961, 0.203], ["Sc", 0.3429, 0.9224, 0.1431], ["Ga", 0.1348, 0.6504, 0.6152], ["Sc", 0.8514, 0.0363, 0.909], ["Ga", 0.5356, 0.8615, 0.7796], ["Ga", 0.6911, 0.5963, 0.1183], ["Ga", 0.9662, 0.226, 0.3518], ["O", 0.8997, 0.0787, 0.3627], ["O", 0.9115, 0.293, 0.4869], ["O", 0.4857, 0.0226, 0.1087], ["Sc", 0.6109, 0.3441, 0.2274], ["Ga", 0.6079, 0.6072, 0.8784], ["O", 0.0431, 0.9975, 0.9237], ["O", 0.781, 0.1353, 0.7781], ["Sc", 0.3486, 0.5733, 0.4906], ["O", 0.8874, 0.3508, 0.7408], ["O", 0.7335, 0.1501, 0.5464], ["O", 0.252, 0.5435, 0.6381], ["O", 0.1771, 0.7494, 0.7452], ["O", 0.256, 0.0898, 0.1107], ["Ga", 0.7214, 0.8047, 0.5755], ["Sc", 0.1839, 0.042, 0.3197], ["O", 0.5757, 0.2954, 0.386], ["O", 0.7803, 0.6301, 0.9877], ["O", 0.344, 0.128, 0.3354], ["Sc", 0.2528, 0.6794, 0.05], ["O", 0.8938, 0.8247, 0.1043], ["O", 0.9062, 0.093, 0.0805], ["Sc", 0.6007, 0.9392, 0.2158], ["Sc", 0.3364, 0.6282, 0.7696], ["O", 0.9052, 0.3079, 0.2186], ["O", 0.7584, 0.9211, 0.2879], ["O", 0.7529, 0.4237, 0.3474], ["O", 0.0764, 0.9673, 0.1589], ["O", 0.0575, 0.4643, 0.2774]]}, "structure_after_r2scan": {"lattice_angstrom": [[11.607, -0.066, 0.156], [-0.066, 11.741, 0.278], [0.156, 0.278, 11.188]], "sites_fractional": [["O", 0.0068, 0.8783, 0.6836], ["O", 0.5497, 0.2326, 0.8619], ["O", 0.2228, 0.6145, 0.3654], ["O", 0.8078, 0.3195, 0.9964], ["Sc", 0.9659, 0.6172, 0.0525], ["Sc", 0.2357, 0.8804, 0.5751], ["Ga", 0.055, 0.8465, 0.0452], ["Sc", 0.9824, 0.8977, 0.5026], ["O", 0.961, 0.8307, 0.3394], ["Sc", 0.9245, 0.7547, 0.7856], ["O", 0.731, 0.5023, 0.559], ["Sc", 0.5746, 0.0813, 0.9397], ["Sc", 0.7315, 0.3268, 0.4948], ["O", 0.4911, 0.8749, 0.2567], ["Ga", 0.604, 0.4826, 0.6715], ["Sc", 0.9649, 0.3487, 0.9091], ["Ga", 0.8246, 0.2216, 0.1283], ["O", 0.5112, 0.5954, 0.7404], ["O", 0.6842, 0.4885, 0.8178], ["Ga", 0.7399, 0.0383, 0.4437], ["O", 0.4938, 0.3295, 0.1214], ["Ga", 0.4431, 0.344, 0.4804], ["O", 0.3747, 0.9644, 0.5036], ["Ga", 0.9173, 0.4865, 0.3194], ["O", 0.1032, 0.7055, 0.1457], ["O", 0.328, 0.4172, 0.4047], ["Ga", 0.4439, 0.0955, 0.4467], ["Sc", 0.0895, 0.3353, 0.1488], ["O", 0.0683, 0.2375, 0.9984], ["O", 0.5011, 0.4814, 0.5381], ["O", 0.6711, 0.7385, 0.156], ["O", 0.6934, 0.9841, 0.026], ["O", 0.6853, 0.1835, 0.1994], ["Ga", 0.8717, 0.5794, 0.587], ["O", 0.6077, 0.5247, 0.2323], ["O", 0.7142, 0.7085, 0.4228], ["O", 0.806, 0.9219, 0.5341], ["O", 0.4447, 0.2028, 0.5644], ["O", 0.4887, 0.6642, 0.3796], ["Sc", 0.3691, 0.2072, 0.1549], ["Sc", 0.4999, 0.6976, 0.1984], ["Sc", 0.7431, 0.8194, 0.9975], ["O", 0.9896, 0.5983, 0.6974], ["Sc", 0.9075, 0.9769, 0.2208], ["O", 0.6423, 0.3245, 0.6634], ["O", 0.5366, 0.0111, 0.7852], ["O", 0.5607, 0.571, 0.0198], ["O", 0.4042, 0.7763, 0.0775], ["Sc", 0.6302, 0.5581, 0.4078], ["O", 0.5853, 0.0363, 0.396], ["Sc", 0.4103, 0.4705, 0.0547], ["Ga", 0.2587, 0.8597, 0.837], ["Sc", 0.4731, 0.8333, 0.4461], ["O", 0.3484, 0.5738, 0.1738], ["O", 0.2221, 0.9804, 0.735], ["O", 0.9436, 0.5809, 0.4415], ["O", 0.8415, 0.8853, 0.8611], ["O", 0.1023, 0.1938, 0.2869], ["Sc", 0.129, 0.7508, 0.3238], ["Ga", 0.2393, 0.4795, 0.2815], ["O", 0.3164, 0.571, 0.9328], ["Sc", 0.8133, 0.7575, 0.2767], ["O", 0.8025, 0.7027, 0.6626], ["Sc", 0.8614, 0.198, 0.671], ["O", 0.6314, 0.7744, 0.863], ["O", 0.2219, 0.8563, 0.9966], ["O", 0.0247, 0.7338, 0.9288], ["O", 0.3484, 0.7493, 0.5417], ["Sc", 0.5754, 0.1647, 0.6892], ["O", 0.1096, 0.7645, 0.5115], ["O", 0.2651, 0.3631, 0.1506], ["O", 0.5756, 0.8352, 0.5986], ["Sc", 0.7065, 0.3211, 0.8483], ["Ga", 0.1009, 0.0893, 0.0471], ["O", 0.1245, 0.9916, 0.4719], ["O", 0.2482, 0.8776, 0.2809], ["Ga", 0.0678, 0.9937, 0.7676], ["O", 0.3994, 0.7996, 0.806], ["O", 0.9711, 0.1115, 0.7605], ["O", 0.021, 0.4627, 0.0173], ["O", 0.8553, 0.5939, 0.2029], ["Sc", 0.3555, 0.9242, 0.1395], ["Ga", 0.1273, 0.648, 0.6309], ["Sc", 0.8552, 0.0415, 0.9103], ["Ga", 0.54, 0.858, 0.7588], ["Ga", 0.7061, 0.5892, 0.1088], ["Ga", 0.9638, 0.2175, 0.3648], ["O", 0.8874, 0.0774, 0.3701], ["O", 0.9052, 0.2785, 0.5014], ["O", 0.4764, 0.063, 0.0947], ["Sc", 0.6263, 0.3447, 0.2309], ["Ga", 0.6137, 0.6186, 0.8676], ["O", 0.0443, 0.9859, 0.9361], ["O", 0.7437, 0.1418, 0.8149], ["Sc", 0.3494, 0.5875, 0.4808], ["O", 0.8731, 0.3369, 0.7618], ["O", 0.7163, 0.1491, 0.5609], ["O", 0.2525, 0.5525, 0.6365], ["O", 0.1993, 0.7464, 0.7399], ["O", 0.2512, 0.0922, 0.1048], ["Ga", 0.7212, 0.7911, 0.5602], ["Sc", 0.19, 0.0447, 0.3103], ["O", 0.5772, 0.3141, 0.3955], ["O", 0.799, 0.6403, 0.9755], ["O", 0.3535, 0.1345, 0.3183], ["Sc", 0.264, 0.6836, 0.0532], ["O", 0.8928, 0.8339, 0.1082], ["O", 0.8961, 0.094, 0.0796], ["Sc", 0.6118, 0.0041, 0.2098], ["Sc", 0.3434, 0.6362, 0.7614], ["O", 0.9179, 0.3022, 0.2251], ["O", 0.7482, 0.9249, 0.2827], ["O", 0.7678, 0.421, 0.3448], ["O", 0.0744, 0.9726, 0.1679], ["O", 0.0742, 0.457, 0.27]]}, "run_times": ["r²SCAN and HSE06 on the channel's crystal in our DFT code (8 atoms): 8 s on 16 vCPUs (Intel Xeon).", "melt, quench and vibrations of the glass with PET-MAD, 6 runs (115 atoms): 1,354 to 2,599 s each on 4 vCPUs (AMD EPYC, Intel Xeon).", "r²SCAN relaxation of the glass in our DFT code, 6 runs (115 atoms): 100 to 635 s each on 16 vCPUs (AMD EPYC, Intel Xeon).", "levels of the glass in our DFT code, once with HSE06 and twice with dielectric-dependent PBE0, 6 runs (115 atoms): 388 to 642 s each on 16 vCPUs (AMD EPYC).", "melt and quench of the insulator on the channel with PET-MAD, 10 runs (285 atoms): 927 to 1,971 s each on 16 vCPUs (AMD EPYC, Intel Xeon).", "r²SCAN relaxation of the stack in our DFT code, 10 runs (381 atoms): 204 to 330 s each on 16 vCPUs (AMD EPYC, Intel Xeon)."]}